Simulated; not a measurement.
{"material": "amorphous Co₅₉Zr₂₀Fe₁₅B₆", "nominal_atomic_percent": {"B": 6.0, "Co": 59.0, "Fe": 15.0, "Zr": 20.0}, "how_its_cells_were_made": "The learned potential PET-OMat-S 1.0 cooled 4 melts of about 100 atoms (starting temperature 3000 to 3700 K) at 81 to 100 K/ps, with its pressure corrected to DFT's, to 45% of their starting temperature, and then to 300 K in a few ps. VASP, in r²SCAN at one k-point, with collinear spin from a ferromagnetic start, then relaxed each glass's atoms and volume at 0 K. So fast a quench leaves more disorder than a real glass has, and the composition may really crystallise or unmix.", "cell": "Number 3 of 4. One cell's values scatter about the glass's.", "atoms_in_the_cell": {"B": 6, "Co": 58, "Fe": 15, "Zr": 20}, "structure": {"method": "A learned potential's quench, relaxed in r²SCAN by VASP.", "cubic_cell_side_angstrom": 10.876, "positions_angstrom": {"B": [[3.39, 2.39, 7.5], [6.93, 10.67, 1.78], [5.98, 7.67, 0.14], [0.02, 0.49, 1.9], [3.16, 1.44, 1.73], [4.24, 10.72, 5.95]], "Co": [[1.67, 9.05, 3.94], [8.75, 4.27, 8.36], [5.24, 1.23, 4.64], [10.67, 8.92, 7.86], [10.14, 0.42, 0.0], [2.29, 6.35, 1.19], [9.57, 0.16, 8.59], [0.2, 2.52, 2.58], [9.04, 10.58, 6.31], [3.98, 8.65, 5.38], [5.84, 8.6, 9.0], [2.5, 0.03, 5.04], [6.24, 6.15, 3.15], [1.47, 2.32, 6.49], [4.63, 2.44, 2.54], [6.09, 1.25, 0.73], [8.83, 2.45, 3.98], [4.82, 6.13, 5.11], [2.17, 8.01, 8.54], [7.44, 1.46, 5.57], [4.93, 6.33, 1.12], [4.12, 4.95, 10.3], [8.92, 0.81, 1.99], [2.02, 4.73, 5.67], [0.49, 0.17, 6.92], [1.93, 6.93, 4.99], [9.4, 2.08, 6.77], [2.91, 0.49, 7.29], [3.79, 4.85, 3.36], [10.47, 5.77, 5.11], [8.61, 4.1, 5.76], [10.28, 2.96, 0.5], [8.52, 7.65, 3.2], [9.89, 9.15, 10.11], [4.1, 3.88, 6.26], [5.98, 7.57, 6.85], [3.47, 10.75, 0.46], [10.27, 9.57, 2.84], [8.79, 4.78, 0.07], [2.75, 1.92, 9.35], [1.27, 4.98, 3.28], [6.81, 1.58, 2.93], [6.44, 5.2, 6.86], [7.68, 6.35, 5.05], [6.15, 8.1, 4.54], [8.25, 2.98, 1.68], [8.48, 9.44, 1.35], [0.58, 7.45, 10.08], [0.39, 7.15, 3.04], [9.74, 7.43, 1.12], [9.29, 6.67, 9.55], [5.11, 1.61, 6.81], [2.26, 4.09, 8.11], [10.7, 4.09, 7.04], [5.75, 9.75, 0.32], [1.84, 0.28, 2.65], [10.82, 4.79, 9.44], [7.39, 0.65, 7.79]], "Fe": [[7.77, 8.22, 10.42], [3.99, 9.18, 7.63], [6.12, 10.04, 6.3], [0.12, 5.5, 0.83], [0.03, 3.46, 4.76], [6.34, 8.41, 2.13], [4.83, 3.49, 8.67], [6.94, 3.01, 7.39], [2.07, 5.72, 9.79], [7.53, 6.49, 1.14], [4.21, 2.33, 0.06], [8.77, 6.21, 7.08], [1.81, 9.0, 6.42], [1.42, 1.26, 0.48], [7.74, 10.61, 10.15]], "Zr": [[1.65, 10.36, 9.25], [2.3, 3.77, 1.11], [6.18, 3.77, 4.52], [10.1, 8.37, 5.24], [0.23, 2.28, 8.96], [5.97, 4.08, 1.29], [3.62, 7.47, 3.03], [8.11, 8.75, 7.82], [6.59, 5.84, 9.34], [3.71, 8.07, 10.47], [4.54, 10.5, 3.02], [7.85, 2.37, 9.93], [1.2, 9.06, 1.21], [7.77, 10.18, 4.01], [3.82, 6.25, 7.53], [0.64, 6.45, 7.41], [10.76, 0.68, 4.47], [9.18, 5.04, 2.98], [2.69, 2.47, 4.12], [5.07, 0.4, 9.11]]}}, "density": {"method": "The volume that VASP's r²SCAN gave after the learned potential's quench.", "known_error": "Against 31 measured amorphous metals it was 3% high on average, and its root-mean-square error in a change was 9%.", "g_per_cm3": 7.93}}